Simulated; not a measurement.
{"formula": "Bi2ZnB2O7", "space_group": "Pba2", "property": "the gap in a hybrid whose exact exchange follows the crystal's screening at every distance", "method": {"name": "a range-separated dielectric-dependent hybrid, starting from the crystal as relaxed in r²SCAN", "program": "dft", "run_in": "DD-RSH-CAM with spin–orbit coupling", "in_general": "DD-RSH-CAM (Chen et al., 2018, Phys. Rev. Materials 2, 073803) has full exact exchange at short range, and at long range a share 1/ε∞, by r²SCAN. Elements beyond Ni bring spin–orbit coupling, except beside some lanthanides. Zero-point motion is omitted. On 37 semiconductors without O or Cu, at measured cells, its mean error was 0.16 eV, and plain HSE06's 0.22. Many oxides' gaps are 0.5 to 1 eV too wide. The DFT code gives the permittivity, the screening and the levels. Our own scripts fit the range, and find the band edges, taking levels between the k-mesh's points from a like hybrid of shorter range."}, "notes": ["The DFT code calculated the crystal as relaxed in r²SCAN, with no atom moved, and made its orbitals self-consistent in the dielectric-dependent hybrid DD-RSH-CAM. Here its share of exact exchange falls from 100% at short range to 23.4% at long range, and the rest is PBE's. The share is half way down when two electrons are 0.35 Å apart."], "values": {"band_gap_by_DD-RSH-CAM_in_eV": 4.41, "excess_of_the_least_direct_gap_over_the_band_gap_by_DD-RSH-CAM_in_eV": 0.27, "electronic_permittivity_by_r²SCAN": 4.28, "inverse_range_of_the_screening_in_Å⁻¹": 1.35}, "structure": {"cell": {"a": 10.831, "b": 11.009, "c": 4.903}, "sites": [["Bi", "4c", 0.0155, 0.1873, 0.0023], ["Bi", "4c", 0.1801, 0.5326, 0], ["Zn", "4c", 0.2411, 0.2597, 0.5111], ["B", "4c", 0.015, 0.6271, 0.4575], ["B", "4c", 0.1159, 0.9802, 0.4974], ["O", "2a", 0, 0, 0.622], ["O", "2b", 0, 0.5, 0.3675], ["O", "4c", 0.0212, 0.6411, 0.7533], ["O", "4c", 0.0861, 0.2981, 0.3336], ["O", "4c", 0.1306, 0.672, 0.3158], ["O", "4c", 0.1346, 0.0234, 0.2424], ["O", "4c", 0.198, 0.9158, 0.6453], ["O", "4c", 0.2, 0.175, 0.8443]], "relaxed_in": "r²SCAN", "starting_structure": "a measured one from the Crystallography Open Database"}, "notes_on_the_results": {"notes": ["The share at long range is the inverse of the electronic permittivity, which by perturbation theory in r²SCAN is 4.28, the mean of the principal values 4.13, 4.28 and 4.42.", "The inverse range, μ = 1.35 Å⁻¹, is fitted to the screening, as calculated at 1306 wavevectors in the random-phase approximation on r²SCAN's bands.", "Band gap in DD-RSH-CAM, with spin–orbit coupling: 4.41 eV, indirect, from Γ to a point near k = (0.06, 0, 0.5). The least direct gap is 4.68 eV, at a point near k = (0.06, 0, 0.5). Without the coupling the band gap is 4.68 eV. The change that the coupling makes was found on a coarser k-mesh. Here k is in the reciprocal axes of the conventional cell."]}, "run_times": {"this_calculation": ["r²SCAN DFPT permittivity and Born charges with their ground state (48 atoms, 16 k-points, 128-point k-mesh for the field's response in a reduced basis): 11 min on 16 vCPUs (Intel Xeon).", "RPA@r²SCAN dielectric matrix at one q-point with its ground state (48 atoms, 2 k-points, 2,439 empty bands, 100 eV screening cutoff): 2.3 min on 16 vCPUs (AMD EPYC).", "DD-RSH-CAM single point (48 atoms, 20 k-points): 7.8 min on 32 vCPUs (Intel Xeon).", "DD-RSH-CAM single point (48 atoms, 8 k-points): 3.4 min on 16 vCPUs (AMD EPYC).", "DD-RSH-CAM's screened stand-in single point with band energies (48 atoms, 20 k-points, bands at 6 k-points): 13 min on 32 vCPUs (Intel Xeon).", "DD-RSH-CAM's screened stand-in single point with band energies (48 atoms, 8 k-points, bands at 4 k-points): 8.6 min on 16 vCPUs (Intel Xeon).", "r²SCAN+SOC single point with band energies (48 atoms, 12 k-points, with a search for the band edges over many further k-points): 69 min on 16 vCPUs (AMD EPYC).", "DD-RSH-CAM+SOC single point (48 atoms, 8 k-points): 24 min on 32 vCPUs (AMD EPYC).", "DD-RSH-CAM's screened stand-in+SOC single point with band energies (48 atoms, 8 k-points, bands at 2 k-points): 2.4 h on 8 vCPUs (AMD EPYC).", "Together these used 68 vCPU-hours."]}}